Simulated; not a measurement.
{"material": "amorphous Y₂O₃", "defect": "holes trapped by the film itself, singly and as a closed-shell pair", "method": "These results are calculated by density functional theory, in the hybrid HSE06 unless a key names another functional. The film is modelled by 6 periodic cells, with no surface, which were chosen from 12 for a low energy and a wide gap. First the learned potential PET-MAD-S 1.6 quenched them from the melt at about 600 K/ps, with springs to keep hot anions from pairing. r²SCAN then aged each by keeping whichever of over 100 local disturbances lowered it, and r²SCAN+rVV10 relaxed it to zero stress. Plain r²SCAN then relaxed its atoms once more. Each site is one cell, with the deepest trap that was found in it at each charge. A pair can lie elsewhere than a single carrier, or switch several bonds, so U needn't be one trap's. Our plane-wave PAW DFT code relaxed each charge at fixed volume and spin, first in r²SCAN (500 eV) from distorted starts and from the neighbouring charges' structures, and then in HSE06 (450 eV) from the best of those, at the k-point (¼, ¼, ¼), with Γ too for the band edges. Spin–orbit coupling and zero-point motion are left out. Charged cells have Kumagai and Oba's correction, and vertical levels that of Gake et al., both in our own code, with the film's dielectric constants from perturbation theory in r²SCAN, at Γ in one to three of its cells.", "known_error": "In our tests, mostly on vacancies, H and main-group guests in oxides and nitrides, a site's thermodynamic level in HSE06 moved by 0.05 eV in VASP at the same structures (root mean square), by 0.2 in a cell four times as large, and by 0.2 with 60% more starts, which moved a mean of six sites by 0.1. Most hardly moved, and a few by 1 eV or more. Those starts moved HSE06's vertical levels by 0.4 eV, and formation energies in both HSE06 and r²SCAN by 0.2, apart from two sites in Si₃N₄. Where we compared them, HSE06's gaps of such cells lay from about 1.5 eV under measured ones (SiO₂ and AlN) to about 1 over (Nb₂O₅), so whether a level near an edge is in a real film's gap isn't settled.", "check_against_measurements": "In HSE06, eleven vertical levels in amorphous oxides were 0.9 eV from measured absorption, photoemission and detrapping energies (root mean square), which misses our bar of 0.6, though an absorption also has the attraction that these leave out. The error in a change was 1.2 eV, against 2.1 for predicting none. HSE06's thermodynamic levels in two silicate glasses failed against redox potentials in melts: under 80% of pairs were in order, and changes were worse than predicting none. A melt compensates each charge and these cells don't, and the errors follow the defect's charge, by about 1 eV for each unit.", "definitions": "A level is the Fermi level at which two relaxed charges are equal in energy, whatever barrier lies between them. A vertical level keeps the atoms of its first charge, and has no attraction between electron and hole. Each method's edges are its own highest filled and lowest empty levels of the same cell with nothing added. They can be tail states, and they and the film's own traps can lie on the miscoordinated atoms that a fast quench leaves. U is the level at which a charge gains an electron less that at which it loses one. A carrier counts as spread if under about half of it lies in a sphere of 15 atoms' volume. So small a cell can't hold a shallow, hydrogen-like state. A state with no unpaired electron is spin-restricted. Each method has its own state of each charge, which is the lowest that it found, except that one with a spread carrier has to be 0.7 eV lower to count. Charges that weren't tried can be lower, as the film itself can trap further carriers. A bond is any contact within 0.45 Å of the covalent radii's sum that no third atom bridges at over 80°. An atom's spin or share is that in its Voronoi cell.", "charges_tried": ["+2", "+1", "0"], "site": "1 of 6", "the_host_cells_atoms_by_number_of_bonds_in_r2scan": {"O": {"3": 5, "4": 50, "5": 8}, "Y": {"5": 7, "6": 25, "7": 10}}, "structure_before_relaxing_made_from_the_r2scan_host": {"lattice_angstrom": [[11.447, -0.63, -0.244], [-0.638, 11.466, -0.022], [-0.244, -0.023, 11.673]], "positions_angstrom": {"O1": [-1.3, 8.05, 9.41], "O2": [4.0, 6.81, 1.07], "O3": [8.8, 2.86, 5.85], "O4": [5.78, 7.63, 10.73], "O5": [1.81, 8.59, 10.9], "O6": [0.43, 0.44, 5.36], "O7": [6.65, 5.48, 5.06], "O8": [5.07, 10.52, 9.45], "O9": [8.83, 3.55, 8.6], "O10": [-0.7, 9.16, 1.56], "O11": [3.19, 5.46, 10.07], "O12": [2.24, 10.98, 5.9], "O13": [8.28, -0.29, 6.14], "O14": [6.26, 0.09, 3.66], "O15": [3.52, 0.38, 0.17], "O16": [0.03, 3.44, 5.48], "O17": [-0.06, -0.43, 8.0], "O18": [3.64, 8.21, 5.31], "O19": [1.57, 3.21, 3.0], "O20": [1.84, 8.87, 2.62], "O21": [0.8, 0.23, 2.47], "O22": [4.72, 2.77, 2.0], "O23": [3.01, 5.08, 6.77], "O24": [7.94, 8.95, 0.89], "O25": [8.37, 0.71, 9.54], "O26": [5.53, 4.9, 7.53], "O27": [2.99, 2.26, 8.83], "O28": [9.39, 0.52, 3.33], "O29": [6.64, 1.1, 11.92], "O30": [5.51, 8.12, 3.34], "O31": [0.7, 2.22, -0.08], "O32": [1.08, 6.11, 1.84], "O33": [-0.35, 8.97, 4.67], "O34": [5.81, 2.56, 5.43], "O35": [0.27, 5.18, 10.81], "O36": [4.89, 10.85, 6.35], "O37": [9.27, 5.97, 3.02], "O38": [9.59, -0.06, 0.45], "O39": [6.35, 5.49, 1.85], "O40": [11.61, 1.63, 8.48], "O41": [9.11, 3.28, -0.02], "O42": [0.09, 5.55, 8.01], "O43": [2.23, 10.83, 8.69], "O44": [5.15, 9.82, 0.6], "O45": [5.81, 1.82, 8.56], "O46": [5.98, 4.23, 10.79], "O47": [6.59, 8.0, 6.32], "O48": [10.36, 3.0, 2.43], "O49": [-0.21, 10.53, -0.76], "O50": [1.36, 8.22, 7.58], "O51": [3.91, 5.42, 4.12], "O52": [2.92, 2.34, 5.83], "O53": [8.22, 9.22, 4.02], "O54": [7.69, 6.01, 8.68], "O55": [8.14, 9.51, 9.65], "O56": [3.49, 0.3, 3.05], "O57": [7.76, 3.11, 3.06], "O58": [9.33, 6.18, -0.13], "O59": [0.42, 6.11, 4.71], "O60": [4.09, 7.62, 8.34], "O61": [9.28, 5.51, 5.91], "O62": [2.62, 3.92, 0.46], "O63": [9.37, 8.07, 6.42], "Y64": [1.16, 10.48, 4.11], "Y65": [1.22, 10.2, 0.86], "Y66": [7.77, 1.39, 4.68], "Y67": [0.34, 4.14, 1.16], "Y68": [1.62, 0.89, 7.28], "Y69": [4.86, 6.48, 6.02], "Y70": [3.28, 9.46, 7.07], "Y71": [6.36, 11.52, 7.91], "Y72": [11.13, 6.74, 6.16], "Y73": [5.57, 5.92, 9.46], "Y74": [9.8, 5.29, 9.64], "Y75": [4.41, 0.82, 4.96], "Y76": [7.59, 4.46, 6.9], "Y77": [2.62, 1.95, 1.62], "Y78": [8.35, 4.93, 1.28], "Y79": [1.99, 4.41, 4.89], "Y80": [5.32, 0.27, 1.66], "Y81": [4.69, 4.58, 0.61], "Y82": [-2.12, 10.66, 2.46], "Y83": [8.75, 1.7, 1.48], "Y84": [0.02, 1.93, 3.84], "Y85": [0.39, 9.52, 9.13], "Y86": [10.55, 3.02, 7.24], "Y87": [8.13, 7.09, 4.72], "Y88": [9.85, 4.14, 4.25], "Y89": [2.1, 6.53, 0.02], "Y90": [10.53, 0.22, 10.05], "Y91": [3.43, 7.42, 3.22], "Y92": [7.4, 2.61, 10.11], "Y93": [9.57, 10.1, 5.76], "Y94": [6.12, 7.79, 1.3], "Y95": [7.08, 10.56, -0.57], "Y96": [2.21, 6.3, 8.28], "Y97": [4.32, 3.16, 7.29], "Y98": [4.16, 0.7, 9.82], "Y99": [1.54, 3.42, 10.1], "Y100": [4.05, 8.82, 10.4], "Y101": [8.08, 8.0, 8.1], "Y102": [6.09, 9.63, 4.83], "Y103": [5.78, 4.07, 3.63], "Y104": [9.33, 8.27, 11.15], "Y105": [-0.12, 7.55, 2.96]}}, "gap_in_hse06_ev": 5.4, "gap_in_r2scan_ev": 4.39, "levels": [{"charges": "+2/+1", "above_valence_edge_in_hse06_ev": 1.78, "below_conduction_edge_in_hse06_ev": 3.62, "above_valence_edge_in_r2scan_ev": 0.69}, {"charges": "+1/0", "above_valence_edge_in_hse06_ev": 0.99, "below_conduction_edge_in_hse06_ev": 4.42, "above_valence_edge_in_r2scan_ev": 0.4}, {"charges": "+2/0", "above_valence_edge_in_hse06_ev": 1.38, "below_conduction_edge_in_hse06_ev": 4.02, "above_valence_edge_in_r2scan_ev": 0.55}], "vertical_levels": [{"from_charge": "+1", "to_charge": "0", "above_valence_edge_in_hse06_ev": 3.08, "below_conduction_edge_in_hse06_ev": 2.33}], "u_by_charge_in_hse06_ev": {"+1": -0.79}, "states_in_hse06": [{"charge": "+2", "unpaired_electrons": 0, "carriers": "bound", "lowest_of_the_charges_tried_at_fermi_levels": "below 1.38 eV", "correction_included_in_hse06_ev": 0.35, "new_bonds_between_anions": ["O17–O40 at 1.47 Å"], "trapped_pairs": [{"what": "two holes, in a new bond", "mainly_on": [{"atom": "O17", "bonds": "O at 1.47, Y at 2.40, Y at 2.45, Y at 2.76, Y at 2.78 Å"}, {"atom": "O40", "bonds": "O at 1.47, Y at 2.22, Y at 2.41, Y at 2.42, Y at 2.73 Å"}]}], "other_minima": [{"uncorrected_energy_over_this_in_hse06_ev": 0.09, "unpaired_electrons": 0}], "unpaired_electrons_tried_in_either_method": [0], "starts": {"HSE06": 2, "r²SCAN": 27}, "largest_force_ev_per_angstrom": 0.044, "relaxed_positions_of_atoms_that_moved_over_0.15_angstrom": {"O1": [-1.2, 7.88, 9.56], "O3": [8.85, 3.12, 5.78], "O13": [8.28, -0.11, 6.17], "O17": [-0.24, 0.38, 8.25], "O18": [3.81, 8.28, 5.28], "O30": [5.74, 7.94, 3.44], "O31": [0.58, 2.35, -0.15], "O32": [1.2, 6.16, 1.95], "O33": [-0.45, 9.14, 4.53], "O35": [0.22, 5.26, 11.02], "O40": [11.52, 1.15, 8.33], "O42": [0.45, 4.75, 8.38], "O43": [2.11, 10.85, 8.58], "O46": [5.87, 4.18, 10.69], "O47": [6.86, 8.02, 6.29], "O48": [10.3, 3.14, 2.49], "O55": [8.08, 9.35, 9.62], "O57": [7.64, 3.03, 2.96], "O61": [9.26, 6.05, 5.97], "O63": [10.16, 8.82, 7.06], "Y64": [1.17, 10.58, 4.0], "Y68": [1.81, 0.93, 7.12], "Y72": [11.17, 7.15, 5.95], "Y74": [9.74, 5.15, 9.85], "Y76": [7.71, 4.68, 6.92], "Y86": [10.48, 2.78, 7.25], "Y87": [7.86, 7.07, 4.39], "Y88": [10.03, 4.33, 4.35], "Y90": [10.45, 0.23, 10.28], "Y93": [9.47, 10.26, 5.61], "Y101": [8.35, 7.95, 8.01]}}, {"charge": "+1", "unpaired_electrons": 1, "carriers": "bound", "correction_included_in_hse06_ev": 0.08, "atoms_with_most_spin": [{"atom": "O18", "spin": 0.52, "bonds": "Y at 2.27, Y at 2.30, Y at 2.40, Y at 2.74 Å"}, {"atom": "O30", "spin": 0.45, "bonds": "Y at 2.22, Y at 2.26, Y at 2.29, Y at 2.77 Å"}], "other_minima": [{"uncorrected_energy_over_this_in_hse06_ev": 0.05, "unpaired_electrons": 1}, {"uncorrected_energy_over_this_in_hse06_ev": 0.17, "unpaired_electrons": 1}, {"uncorrected_energy_over_this_in_hse06_ev": 0.39, "unpaired_electrons": 1}], "unpaired_electrons_tried_in_either_method": [1], "starts": {"HSE06": 6, "r²SCAN": 11}, "largest_force_ev_per_angstrom": 0.008, "relaxed_positions_of_atoms_that_moved_over_0.15_angstrom": {"O1": [-1.28, 8.1, 9.27], "O2": [3.82, 6.83, 1.25], "O3": [8.75, 2.71, 5.9], "O4": [5.54, 7.36, 11.09], "O6": [0.5, 0.6, 5.35], "O7": [6.76, 5.34, 4.99], "O10": [-0.76, 9.15, 1.32], "O13": [8.28, -0.56, 6.14], "O16": [-0.05, 3.63, 5.35], "O17": [-0.02, -0.55, 7.78], "O20": [1.7, 8.96, 2.61], "O21": [0.89, 0.34, 2.34], "O24": [7.86, 8.88, 0.75], "O28": [9.4, 0.36, 3.41], "O30": [5.01, 7.98, 3.65], "O33": [-0.83, 9.54, 4.09], "O37": [9.28, 5.85, 2.91], "O46": [6.17, 4.38, 10.87], "O47": [6.68, 7.85, 6.2], "O49": [-0.28, 10.61, -0.91], "O51": [3.91, 5.26, 4.15], "O53": [7.68, 8.84, 3.55], "O54": [7.76, 6.1, 8.56], "O55": [7.81, 9.42, 9.45], "O56": [3.5, 0.46, 3.11], "O57": [7.73, 2.91, 3.15], "O58": [9.29, 6.23, -0.32], "O59": [0.92, 6.6, 4.65], "O61": [9.41, 5.34, 5.87], "O63": [9.54, 7.99, 6.12], "Y64": [1.14, 10.62, 3.99], "Y65": [1.12, 10.25, 0.77], "Y66": [7.73, 1.22, 4.75], "Y69": [4.95, 6.34, 5.88], "Y71": [6.43, 11.31, 8.03], "Y72": [11.24, 6.52, 6.2], "Y73": [5.74, 6.02, 9.44], "Y78": [8.19, 5.03, 0.99], "Y81": [4.68, 4.77, 0.56], "Y82": [-2.21, 10.5, 2.45], "Y87": [8.18, 7.0, 4.61], "Y88": [9.55, 3.95, 4.12], "Y90": [10.55, 0.4, 10.19], "Y91": [2.94, 7.18, 3.28], "Y93": [9.69, 10.12, 5.63], "Y94": [6.0, 7.89, 1.59], "Y96": [2.36, 6.33, 8.28], "Y100": [4.05, 8.76, 10.54], "Y101": [8.23, 8.03, 7.85], "Y104": [9.21, 8.32, 10.98], "Y105": [-0.25, 7.68, 2.85]}}, {"charge": "0", "unpaired_electrons": 0, "lowest_of_the_charges_tried_at_fermi_levels": "above 1.38 eV", "other_minima": [{"uncorrected_energy_over_this_in_hse06_ev": 0.12, "unpaired_electrons": 0}], "unpaired_electrons_tried_in_either_method": [0], "starts": {"HSE06": 2, "r²SCAN": 7}, "largest_force_ev_per_angstrom": 0.028}]}